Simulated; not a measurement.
{"formula": "BaMgIr", "space_group": "P4/nmm", "property": "orbital make-up of the electronic states", "method": {"name": "r²SCAN, with Löwdin's projections of the states", "program": "our DFT code", "known_error": "In our tests on 61 crystals, our DFT code and VASP agreed within 0.05 eV on a centre and 1 point on a share nine times in ten, but another choice of orbitals often changes a share by 10 to 60% of itself, and typically moves a centre by 0.1 eV, or by 0.3 for an early metal's d and 0.7 for a metal's p."}, "notes": ["Our DFT code projects the states on free atoms' orbitals, made orthogonal by Löwdin's method, and our own script averages over energy, so counts and shares are approximate.", "A shell's centre is the mean energy of the middle 80% of its filled states, over all its element's atoms, and its marks are the means around their 10% and 90% points. Its count includes its share of the bonds, so a formally empty shell has one too.", "Energies are from the Fermi level, and states are counted down to −12 eV, or −17 for Ba 5p. A shell may have gaps between its marks, so its centre is a mean and needn't be a level. Weight in a distant band can pull a mark far out, and the centre too.", "Densities of states are of both spins, and are converged to about 5%, except beside narrow peaks and in dips. Those at the Fermi level are averaged over about 0.1 eV, so beside a steep edge they take in its tail.", "The empty d shell of Ba is projected on for the shares, and not for the counts.", "The d shell of Ba is wide enough to take in part of the neighbours' states, so its weight at the Fermi level can be too high.", "These states are calculated without spin–orbit coupling, which would split Ba 5p and Ir 5d."], "caution": "Some of these results are doubtful; see the notes after them.", "structure": {"origin_choice": 2, "cell": {"a": 4.304, "c": 8.21}, "sites": [["Ba", "2c", 0.25, 0.25, 0.3356], ["Mg", "2a", 0.75, 0.25, 0], ["Ir", "2c", 0.25, 0.25, 0.7973]], "relaxed_in": "r²SCAN", "starting_structure": "a calculated one from the Alexandria database"}, "values": {"filled_shells": {"Ba 5p": {"electrons_per_atom": 6.0, "centre_eV": -13.46, "lower_mark_eV": -13.8, "upper_mark_eV": -13.2}, "Ir 5d": {"electrons_per_atom": 8.9, "centre_eV": -1.68, "lower_mark_eV": -2.5, "upper_mark_eV": -1.2}}, "states_at_the_fermi_level_per_eV_per_atom": 0.53, "mean_states_per_eV_per_atom_in_ranges_from_the_fermi_level": {"−1.5 to 0 eV": 1.03, "−0.3 to 0 eV": 0.58, "0 to 0.3 eV": 0.48, "0 to 1.5 eV": 0.49}, "shares_at_the_fermi_level_percent": {"Ba 5d": 33, "Ir 5d": 25, "the rest": 42}, "states_at_the_fermi_level_per_eV_per_atom_of_its_element": {"Ba 5d": 0.53, "Ir 5d": 0.39}}, "ground_state": {"method": "r²SCAN", "program": "our DFT code", "energy_above_hull_meV_per_atom": 61, "magnetic_order": "none"}, "notes_on_the_results": {"notes": ["Within 1.5 eV of the Fermi level the density of states, per eV and atom and averaged over about 0.1 eV, is highest (3.35) at −1.30 eV. It stays above half of that from −2.33 to −1.12 eV, which reaches beyond those 1.5 eV. Within 1.5 eV of the Fermi level it is lowest (0.11) at −0.80 eV.", "The rest of the states lies in shells that aren't named, such as most elements' outer s, or in no orbital, as between the atoms. At the Fermi level it is so large that the named shells are a poor description. Most metals' empty p shells aren't projected on, so their neighbours' counts and shares take in part of that weight."]}, "run_times": {"this_property": ["Our DFT code, r²SCAN single point with density of states, 2 runs (6 atoms, 320 k-points, 1,800-point k-mesh for the density of states): 32 to 33 s each on 4 vCPUs (Intel Xeon).", "Of these, the runs added for the analysis of the shells (methods run: r²SCAN) used 2.1 vCPU-minutes.", "Of these, the runs added for the analysis of the Fermi level (methods run: r²SCAN) used 2.2 vCPU-minutes.", "A calculation may also rest on runs that weren't added for it."]}}